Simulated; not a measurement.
{"material": "amorphous Si₆₇H₂₀N₇C₆ at 2.205 g/cm³", "nominal_atomic_percent": {"C": 6.0, "H": 20.0, "N": 7.0, "Si": 67.0}, "how_its_cells_were_made": "Learned potentials (NEPs) cooled 6 melts of about 117 atoms (starting temperature 2400 to 2600 K) at 5.2 to 21 K/ps, at the stated density. Of several coolings of each, the amorphous one of lowest energy was annealed by the learned potential PET-MAD. The amorphous ones were 6 from NEP89. VASP, in r²SCAN+rVV10 without spin, then relaxed each glass's atoms at 0 K. Springs hindered gas molecules from forming while it was hot. The density is an input. So fast a quench leaves far more dangling bonds than a real film has, and the composition may really crystallise or unmix.", "caution": "Some of these results are doubtful; see the notes after them.", "remarks": ["Some of these results are doubtful; see the notes after them."], "cell": "Number 4 of 6. One cell's values scatter about the glass's.", "atoms_in_the_cell": {"C": 7, "H": 23, "N": 9, "Si": 78}, "structure": {"method": "A learned potential's quench, last relaxed in r²SCAN+rVV10 by our DFT code.", "cubic_cell_side_angstrom": 12.221, "positions_angstrom": {"C": [[2.56, 6.85, 5.0], [6.48, 8.77, 1.84], [5.29, 9.92, 11.77], [0.64, 7.88, 0.91], [4.58, 9.22, 5.51], [3.39, 1.04, 1.52], [4.96, 8.49, 11.35]], "H": [[4.03, 6.85, 1.5], [4.22, 7.64, 7.77], [3.23, 9.76, 10.37], [9.95, 9.26, 1.15], [3.43, 10.53, 2.63], [6.05, 7.95, 1.26], [5.77, 7.78, 11.55], [3.5, 9.34, 5.63], [5.01, 10.21, 5.39], [1.07, 9.35, 4.68], [5.66, 9.21, 2.43], [2.7, 5.5, 7.52], [4.48, 10.32, 0.17], [4.07, 8.13, 11.88], [5.26, 0.29, 11.76], [2.05, 7.48, 5.73], [2.68, 6.44, 12.06], [3.11, 7.49, 4.31], [4.76, 8.41, 10.28], [3.27, 6.21, 5.53], [4.76, 8.67, 4.58], [4.84, 5.73, 10.72], [5.34, 10.58, 10.9]], "N": [[6.95, 2.15, 0.18], [4.75, 1.52, 1.72], [8.19, 10.11, 11.68], [0.39, 9.1, 0.36], [10.53, 8.95, 10.78], [11.86, 10.52, 2.81], [1.51, 11.61, 1.02], [6.86, 11.67, 1.4], [10.99, 11.34, 0.2]], "Si": [[2.79, 2.62, 6.34], [6.7, 2.52, 7.11], [11.99, 5.4, 7.39], [9.86, 4.36, 7.76], [6.23, 10.12, 8.26], [7.96, 10.37, 9.91], [5.4, 2.6, 2.96], [10.23, 9.4, 5.4], [1.85, 11.81, 6.16], [6.17, 3.04, 11.05], [9.84, 0.99, 2.6], [1.56, 7.57, 9.63], [0.77, 5.33, 9.56], [8.01, 2.85, 1.4], [9.68, 7.27, 11.01], [10.71, 0.89, 0.41], [3.44, 4.24, 7.87], [2.74, 4.34, 2.91], [1.19, 6.46, 12.05], [0.54, 10.14, 7.27], [6.0, 0.66, 5.83], [3.85, 0.54, 6.72], [9.58, 3.75, 9.98], [7.92, 11.89, 2.8], [4.7, 11.98, 8.75], [9.92, 8.17, 7.37], [6.33, 4.78, 2.4], [1.5, 1.97, 10.82], [2.58, 0.29, 12.11], [1.36, 5.86, 3.95], [1.33, 0.78, 4.06], [0.15, 9.05, 10.76], [0.15, 7.32, 2.62], [9.09, 0.21, 7.18], [0.56, 2.55, 5.56], [12.02, 9.17, 3.9], [4.26, 5.38, 1.48], [9.74, 4.87, 4.05], [7.53, 6.05, 4.1], [0.33, 2.44, 0.57], [5.32, 8.29, 6.99], [6.66, 6.4, 6.28], [12.09, 0.93, 9.5], [8.51, 6.32, 7.69], [6.23, 1.57, 9.22], [12.21, 7.78, 7.76], [9.09, 7.03, 1.1], [11.92, 4.73, 5.18], [7.84, 8.09, 2.9], [11.04, 5.29, 10.81], [9.1, 2.62, 4.15], [11.5, 12.0, 3.74], [7.34, 11.07, 6.37], [10.69, 5.8, 2.14], [10.01, 1.52, 10.48], [9.86, 10.02, 12.1], [0.72, 10.96, 9.49], [4.11, 3.57, 4.65], [2.97, 11.21, 10.19], [12.02, 4.69, 0.59], [5.4, 4.41, 6.53], [11.02, 11.5, 6.14], [7.67, 6.99, 9.76], [7.06, 1.46, 3.96], [0.09, 10.67, 1.15], [4.36, 4.53, 11.48], [7.93, 5.06, 0.67], [2.59, 3.89, 10.08], [1.99, 2.23, 2.23], [5.99, 0.8, 0.72], [8.22, 10.02, 4.31], [10.04, 9.79, 9.06], [8.27, 0.4, 9.41], [2.6, 11.78, 2.43], [9.02, 2.51, 6.52], [0.2, 0.97, 7.19], [7.59, 4.78, 10.58], [6.81, 10.13, 0.57]]}}, "density": {"method": "It's an input.", "g_per_cm3": 2.2}, "pressure": {"method": "The static pressure at that density, in r²SCAN+rVV10 by our DFT code.", "known_error": "It was within 1.5 GPa of VASP's in 19 films. It depends on the quench, and isn't a prediction of a deposited film's stress.", "gpa": 0.5}, "thermal_conductivity": {"method": "Calculated by the harmonic theory of Allen and Feldman, in r²SCAN+rVV10 without spin, by our plane-wave PAW DFT code. That relaxed the cell's atoms again at its volume, to 0.003 eV/Å, and found its force constants by perturbation theory, at 500 eV and the k-point (¼, ¼, ¼). They were interpolated to 4×4×4 wavevectors. The long-ranged forces of the Born charges are left out in this cell, where the filled and empty levels at that k-point, which may be a defect's, lie within 0.5 eV, and the levels there are smeared by 0.05 eV. A mode's diffusivity sums its couplings to the others by the heat flux, and we gave that sum's delta function a Gaussian's standard deviation of 1.1 meV, which is four spacings of the lower half of the modes. The modes have Bose–Einstein statistics, and the structure is frozen at every temperature. Anharmonicity, the long free paths of sound waves, any electrons' heat and a film's interfaces are left out.", "known_error": "It failed its check, and can read far too low. For 17 films of silicon nitride, silicon and carbon at room temperature, it gave a median 0.7 of the measured value, and 0.4 to 1.0 for eight in ten. It told them apart no better than one constant does. Hydrogenated silicon came out at a third of the measured value, and a bulk diamond-like carbon at under a tenth. Three carbon films read 0.8 to 1.5 at room temperature, and 0.4 to 0.9 at 100 K.", "cautions": ["Some of these results are doubtful; see the notes after them."], "at_300_k_w_per_m_k": 0.634, "along_x_y_and_z_at_300_k_w_per_m_k": [0.558, 0.617, 0.727], "by_temperature_w_per_m_k": {"100 K": 0.374, "150 K": 0.494, "200 K": 0.564, "250 K": 0.607, "300 K": 0.634, "400 K": 0.664, "500 K": 0.68, "600 K": 0.688}, "notes_on_the_results": {"cautions": ["In this cell, halving or doubling the Gaussian changes the value at 100 K by 13%."]}}, "notes_on_the_results": {"caution": ["Some or all of this glass's cells have partly unmixed, into domains about as wide as a cell. So the values can depend on the cell's size, and needn't be a uniform glass's."], "remarks": ["The cells together hold free molecules, which a real film might lose: 2 C2H6, 4 CH4."]}, "run_times": ["r²SCAN+rVV10 relaxation, perturbation theory and Allen–Feldman sums in our DFT code (117 atoms): 1,615 s on 16 vCPUs (AMD EPYC)."]}